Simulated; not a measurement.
{"formula": "K2TlNpCl6", "space_group": "P2_1/c", "property": "relaxed structure and formation energy", "method": {"name": "r²SCAN+U (U = 1 eV on Np)", "program": "dft", "known_error": "On 18 oxides and halides of Np and Pu in our tests, each left out of the fit of its elements' energies, it missed measured formation enthalpies by 0.04 eV per atom on average, but, partly against estimated enthalpies, it put some halides 0.05 to 0.27 too low."}, "notes": ["A learned potential took the relaxation's first steps, and DFT finished it. No distortion of lower symmetry was looked for, except any that an order of spins or orbitals brings, so the crystal may be unstable against one.", "The values with spin–orbit coupling rest on a further run, with no atom moved and the spins started along c. All the others leave it out.", "The hull is built from a list of measured and predicted phases of these elements, in the same method. Most of those were relaxed by a learned potential and then loosely by DFT, which in a few left the potential's cell as it was.", "The energies of the metals with a U, and of O₂, F₂ and Cl₂, each have a shift that is fitted to measured formation enthalpies.", "In our tests on halides, partly against estimated enthalpies, the method favoured trivalent Np too much, by up to 0.25 eV per atom, which bears on the energy above the hull.", "A label such as Cl1 counts that element's sites, in the structure's order.", "The formation energy is relative to bcc K, hcp Tl, Np's fitted energy and Cl₂'s fitted energy.", "Our list of phases has no other structure of this formula, so none was compared.", "The moments on neptunium are the spins alone, without the orbital moment, which opposes the spin and is usually as large or larger. The real moments on neptunium, and their order, may be quite different, or they may vanish.", "Neptunium has no stable isotope, so this crystal is radioactive.", "The formation energy isn't corrected for spin–orbit coupling.", "In our tests on NpO₂ and PuO₂, the gap in r²SCAN+U was 0.9 to 1.4 eV too narrow (against the measured gaps in McCleskey et al., J. Appl. Phys. 113, 013515, 2013).", "With spin–orbit coupling a gap in r²SCAN+U is usually too narrow, so it needn't be nearer the real one than the gap without.", "r²SCAN+U can choose the wrong magnetic order, or give one to a crystal that really has none."], "caution": "Some of these results are doubtful; see the notes after them.", "structure": {"cell": {"a": 7.474, "b": 8.164, "c": 12.797, "beta": 122.78}, "sites": [["K", "4e", 0.2078, 0.0824, 0.7423], ["Tl", "2a", 0, 0, 0], ["Np", "2d", 0.5, 0, 0.5], ["Cl", "4e", 0.1411, 0.1744, 0.4374], ["Cl", "4e", 0.2563, 0.7179, 0.4165], ["Cl", "4e", 0.4157, 0.0732, 0.2672]], "relaxed_in": "r²SCAN+U (U = 1 eV on Np)", "before_relaxation": {"source": "a calculated one from the Alexandria database", "space_group": "P2_1/c", "cell": {"a": 7.602, "b": 8.14, "c": 13.307, "beta": 124.22}, "sites": [["K", "4e", 0.2182, 0.0767, 0.7485], ["Tl", "2a", 0, 0, 0], ["Np", "2d", 0.5, 0, 0.5], ["Cl", "4e", 0.1455, 0.1793, 0.4319], ["Cl", "4e", 0.2576, 0.719, 0.4218], ["Cl", "4e", 0.4134, 0.0652, 0.2736]]}}, "values": {"formation_energy_eV_per_atom": -2.105, "energy_above_hull_meV_per_atom": 37, "band_gap_eV": 2.79, "gap_is_direct": false, "least_direct_gap_eV": 2.82, "density_g_per_cm3": 3.7, "volume_Å3_per_atom": 32.82, "magnetic_order": "ferromagnetic", "kind_of_order_is_decided_in_this_method": false, "net_moment_μB_per_formula_unit": 4.0, "band_gap_with_spin_orbit_eV": 2.48, "dimensions_of_bonding": 3, "is_polar": false, "nearest_neighbours_Å": {"Np–Cl": 2.75, "Tl–Cl": 3.12, "K–Cl": 3.14}, "neighbours": {"K": "7 Cl at 3.14 to 3.73 Å [1 more Cl at 4.17 Å]", "Tl": "6 Cl (2 at 3.12 and 4 at 3.19 Å) [TlCl₆ octahedron, angles 81 to 99°]", "Np": "6 Cl (2 at 2.75, 2 at 2.76 and 2 at 2.77 Å) [NpCl₆ octahedron]", "Cl1": "1 Np at 2.75 Å, 1 Tl at 3.12 Å and 3 K (1 at 3.16, 1 at 3.43 and 1 at 3.73 Å)", "Cl2": "1 Np at 2.77 Å, 1 Tl at 3.19 Å and 2 K at 3.20 and 3.35 Å", "Cl3": "1 Np at 2.76 Å, 2 K at 3.14 and 3.15 Å and 1 Tl at 3.19 Å"}, "lowest_mixture_of_other_formulas": [{"formula": "K2NpCl5", "space_group": "Pnma", "share_of_atoms": 0.8, "formation_energy_eV_per_atom": -2.386, "structure_is_by_analogy": true}, {"formula": "TlCl", "space_group": "Cmcm", "share_of_atoms": 0.2, "formation_energy_eV_per_atom": -1.166, "structure_is_from": "the Materials Project"}], "energy_above_that_mixture_meV_per_atom": 37}, "notes_on_the_results": {"notes": ["Through its 6 Cl, Tl shares corners with 6 Np. Through its 6 Cl, Np shares corners with 6 Tl. That count leaves out K.", "The magnetic order is undecided, since the lowest states are too close to rank with confidence. The spins lie 7.5 Å or more apart and hardly couple, so they would be paramagnetic at all but the lowest temperatures.", "Occupations of the f shells' natural orbitals, out of 1 for each spin, with U = 1 eV on Np: Np, majority 1.00 × 3, 0.99, 0.04 × 2, 0.01 and minority 0.04 × 2, 0.03, 0.01 × 3, 0.00. These 5f orbitals are found without spin–orbit coupling, which would mix them, so the real states are combinations of them.", "The electrons with a U may settle in several states, and this is the lowest that a search found in this cell.", "The band gap is indirect, from the zone-boundary point k = (0, 0.5, 0.5) to the zone-boundary point k = (0.5, 0.5, −0.5). Both edges of the gap belong to the majority spin. The least direct gap within one spin lies at the zone-boundary point k = (0, 0.5, 0.5). Here k is in the reciprocal axes of the conventional cell."]}, "run_times": {"relaxation_and_ground_state": ["The learned potential PET-OMat, first guess at the structure, which DFT may not use (20 atoms): 13 s on 4 vCPUs (Intel Xeon).", "r²SCAN+U single point, 7 runs (20 atoms, spin-polarised): from 71 s (18 k-points, light settings) to 13 min (18 k-points) on 4 vCPUs (Intel Xeon), summing to 23 min.", "r²SCAN+U single point, 5 runs (spin-polarised, light settings): from 19 s (20 atoms, 18 k-points) to 70 s (40 atoms, 8 k-points) on 16 vCPUs (Intel Xeon), summing to 3.1 min.", "r²SCAN+U search for the lowest filling of the orbitals, 2 runs (20 atoms, 4 k-points, spin-polarised, light settings): 94 to 96 s each on 4 vCPUs (Intel Xeon).", "r²SCAN+U relaxation, 3 runs (20 atoms, spin-polarised): from 3.5 min (18 k-points, 15 steps) to 7.8 min (60 k-points, 2 steps) on 16 vCPUs, summing to 16 min.", "r²SCAN+U single point with band energies, 4 runs (20 atoms, spin-polarised): from 14 s (12 k-points, bands at 15 k-points) to 2.9 min (60 k-points, bands at 72 k-points) on 16 vCPUs, summing to 4.3 min.", "r²SCAN+U+SOC single point with band energies, 2 runs (20 atoms, 12 k-points): 6.5 min (bands at 15 k-points) and 48 min (with a search for the band edges over many further k-points) on 16 vCPUs (Intel Xeon).", "Together these used 23 vCPU-hours."]}}